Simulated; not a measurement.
{"formula": "LiMnI3", "space_group": "C2/m", "property": "orbital make-up of the electronic states", "method": {"name": "r²SCAN+U+rVV10 (U = 1.7 eV on Mn), with Löwdin's projections of the states", "program": "our DFT code", "known_error": "In our tests on eleven compounds of Cr to Ni, VASP's U, which acts on other orbitals than our DFT code's, gave the d states 1 to 9 points more of the valence edge, in one made the lowest empty state another band's, and moved the d states' centre up by up to 0.4 eV and the anion's p down by up to 0.6 in the five where those were compared, while another choice of orbitals often changes a share by 10 to 60% of itself."}, "notes": ["Our DFT code projects the states on free atoms' orbitals, made orthogonal by Löwdin's method, and our own script averages over energy, so counts and shares are approximate.", "A shell's centre is the mean energy of the middle 80% of its filled states, over all its element's atoms, and its marks are the means around their 10% and 90% points. Its count includes its share of the bonds, so a formally empty shell has one too.", "Energies are from the valence-band top, and states are counted down to −12 eV, or −17 for I 5p. A shell may have gaps between its marks, so its centre is a mean and needn't be a level. Weight in a distant band can pull a mark far out, and the centre too.", "The U lowers the filled states of the shell that it acts on and raises the empty ones, so these figures depend on its size.", "The shares of the highest filled and the lowest empty state are means over any states that are degenerate with them. Those within 0.3 eV can differ, since a flatter band nearby can outweigh that state.", "The rest of the states lies in shells that aren't named, such as most elements' outer s, or in no orbital, as between the atoms. Most metals' empty p shells aren't projected on, so their neighbours' counts and shares take in part of that weight.", "These states are calculated without spin–orbit coupling, which would split I 5p.", "The remaining notes are on the crystal's structure and ground state.", "In our tests on five chlorides and bromides, the gap in r²SCAN with a U was up to 1.5 eV too narrow.", "With spin–orbit coupling a gap in r²SCAN+U+rVV10 is usually too narrow, so it needn't be nearer the real one than the gap without.", "r²SCAN+U+rVV10 can choose the wrong magnetic order, or give one to a crystal that really has none."], "caution": "The crystal's structure or ground state is in some doubt; see the notes after the results.", "values": {"filled_shells": {"Mn 3d": {"electrons_per_atom": 5.3, "centre_eV": -3.6, "lower_mark_eV": -4.0, "upper_mark_eV": -1.4}, "I 5p": {"electrons_per_atom": 5.6, "centre_eV": -1.5, "lower_mark_eV": -3.1, "upper_mark_eV": -0.4}}, "shares_within_0.3_eV_of_the_valence_band_top_percent": {"I 5p": 92, "Mn 3d": 7, "the rest": 1}, "shares_within_0.3_eV_of_the_conduction_band_bottom_percent": {"Mn 3d": 80, "I 5p": 4, "the rest": 15}, "shares_of_the_highest_filled_state_percent": {"I 5p": 90, "Mn 3d": 9, "the rest": 1}, "shares_of_the_lowest_empty_state_percent": {"Mn 3d": 69, "I 5p": 4, "the rest": 27}}, "structure": {"cell": {"a": 14.365, "b": 4.244, "c": 11.708, "beta": 94.16}, "sites": [["Li", "4i", 0.1546, 0, 0.3985], ["Mn", "4i", 0.4267, 0, 0.2064], ["I", "4i", 0.1345, 0, 0.9226], ["I", "4i", 0.354, 0, 0.4166], ["I", "4i", 0.3853, 0, 0.7594]], "relaxed_in": "r²SCAN+U+rVV10 (U = 1.7 eV on Mn)", "starting_structure": "a calculated one from the Alexandria database"}, "ground_state": {"method": "r²SCAN+U+rVV10", "program": "our DFT code", "energy_above_hull_meV_per_atom": 57, "magnetic_order": "antiferromagnetic"}, "notes_on_the_results": {"notes": ["The remaining notes are on the crystal's structure and ground state.", "Learned potentials relaxed some other structures of this formula and put them higher, and DFT didn't calculate them, so one may still be lower.", "The ground state's band edges weren't searched for again with spin–orbit coupling, so its gap with that may be too wide."]}, "run_times": {"this_property": ["Our DFT code, r²SCAN+U+rVV10 single point with density of states (20 atoms, 36 k-points, 280-point k-mesh for the density of states, spin-polarised): 2.0 min on 16 vCPUs (AMD EPYC)."]}}